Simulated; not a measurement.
{"film": "amorphous In–Ga–Zn oxide (In:Ga:Zn = 1:4:1)", "defect": "one added H", "method": "Plane-wave PAW DFT in VASP 6.6.1, with the potentials In_d, Ga_d_GW, Zn, O and H, at 450 eV, in a periodic amorphous cell of about 72 metal atoms, made self-consistent at the one k-point (¼, ¼, ¼). Each run begins with a rough one in PBEsol, which in a charged cell gives a BRMIX warning, as it starts from neutral atoms. Every run is a single point at a structure that r²SCAN relaxed in our DFT code, in a cell that a learned potential had quenched. A defect's structure is a minimum from a search about one site. It needn't be the lowest there, nor its charge the stable one. The cell has one defect for about 100 O, and a uniform background cancels any charge. Its O are matched to the perfect film's by the least movement, which also names any vacant site, and a distance from the defect is from the nearest of that site and its H. r²SCAN and LAK are meta-GGAs, and HSE06 is a screened hybrid. A shift is a core electron's binding energy, as XPS sees it, less its element's mean in the perfect cell. An initial-state shift has no hole, and is that of the depth of r²SCAN's 1s level, for the metals too. A shift with the hole comes from the cost in total energy of taking an electron from one atom's O 1s, In 3d, Ga 2p or Zn 2p shell and out of the cell, while the valence electrons relax, without spin, and the atoms and the other core electrons are held. That cost less the 1s level's depth is set against its mean over eight O, or two atoms of that metal, drawn at random from the perfect cell, and the difference is added to the initial-state shift. A defect's cell is aligned with the perfect one on the levels of the half of the atoms that lie furthest from the defect. The atoms described are any hydroxyl's O, the nearest metal to any H on metal and, where electrons are trapped, the nearby metal or pair of metals whose spheres gain most s electrons in r²SCAN. Beside an H, those must also match the metals that hold the electrons in our DFT code. If that leaves no O or no metal, the most changed one is added, which is that within 4 Å whose 1s level the defect moves most, up or down. In, Ga and Zn count as bonded to O within 2.65, 2.35 and 2.5 Å, and to H within 2.45, 2.2 and 2.25, and H to O within 1.3.", "film's_making": "The film is modelled by 8 cubic, periodic and stoichiometric cells of 174 atoms, with no surface and no hydrogen of their own. A learned potential cooled each from a melt, at 10 K/ps from 1,900 to 700 K, at no pressure. r²SCAN relaxed the cells to zero pressure, though a cube keeps a shear stress of about 1 GPa, and aged them: it put a vacancy (neutral, and +2) or a proton at each O, or a hydride beside each metal atom, relaxed, undid that and relaxed again, and kept any form that was over 0.04 eV lower with no O–O or metal–metal bond. A wider search can still find lower ones. A sputtered or ALD film isn't made so, and its structure may differ.", "known_errors": "An initial-state shift can have the wrong sign beside a defect: in our first 450 or so defects, r²SCAN's hole added 0.4 to 1.0 eV at a hydroxyl, and took 0.3 to 1.0 eV from a metal with trapped electrons, 0.2 ± 0.1 from a hydride's metal and 0.1 ± 0.2 from an O beside a vacancy. Beside a charged defect that was alone, with no free carriers, the shifts would be roughly 0.2 eV higher for each positive charge and lower for each negative one, which can be 100% of them, and that isn't added. The few drawn atoms leave the zero of the shifts with a hole unsure by about 0.04 eV, or 8% of a shift of 0.5 eV. In five defects' cells, a cutoff of 600 eV or four k-points moved r²SCAN's shifts by at most 0.01 eV, or 2% of their mean size. Between gases, such shifts were within about 5% of those of PySCF with all electrons, though each metal had only two or three gases. No larger cell was tried, and no second code has repeated a film.", "lab_check": "Against hydroxyls' measured O 1s shifts in eight crystalline hydroxides and oxyhydroxides, r²SCAN's were 14% (0.16 eV) off on average, mostly too small, which passes our bar of 25%. LAK's and HSE06's were 12% off. In amorphous InGaZnO₄, ZnGa₂O₄ and ZnAl₂O₄, seven separations of O 1s from a metal's line, less the same in that metal's own oxide, were 92% (0.23 eV) off in r²SCAN, which misses that bar, though the sources themselves scatter by 0.1 to 0.3 eV. The shifts of metal–metal bonds in GaSe and InSe had the right sign and were 33% too small, but are too few for a test. No shift at a vacancy or a hydride was checked.", "series": "XPS shifts: added H atoms in amorphous In–Ga–Zn oxide (In:Ga:Zn = 1:4:1)", "cell": {"name": "cell 7, site 89", "atoms_with_no_defect": "In12 Ga48 Zn12 O102", "side_Å": 12.89, "film's_density_g/cm³": 5.53}, "charge": "+1", "hydrogen_is": "a hydroxyl", "atoms_within_4_Å_of_the_defect_or_described_below,_by_their_numbers_in_this_cell,_xyz_in_Å": "H 174: 0.00 0.00 0.00; O 92: -0.75 -0.64 0.11; O 136: 1.04 1.29 -0.52; O 157: 1.94 -1.19 -0.82; Zn 70: -2.08 0.66 1.30; Ga 31: -0.56 -1.89 1.62; In 1: -0.69 -2.03 -1.53; Ga 33: -0.47 2.49 -1.26; O 147: -1.82 2.17 -0.03; O 86: 1.21 -1.34 2.19; Ga 35: 1.89 0.47 -2.07; Zn 61: 2.67 -0.71 0.89; O 89: 0.67 1.78 2.32; O 150: -1.19 -0.51 2.77; Ga 57: 1.77 2.68 0.49; O 102: 0.10 1.68 -2.82; O 91: -0.23 -3.30 0.33; O 76: -1.86 -0.65 -2.69; Ga 25: 0.65 0.14 3.29; O 119: 0.79 -0.79 -3.24; Ga 23: -0.71 0.29 -3.68; O 126: -3.70 -0.31 0.78; O 118: 3.52 1.14 1.23; O 113: 0.43 3.91 -0.43", "about_this_form": ["The film doesn't go back once this defect is undone, so its changes include a lasting rearrangement."], "atoms": [{"line": "O 1s of atom 92", "is": "a hydroxyl's O", "neighbours_(and_how_many_O_each_metal_has)": "Ga at 1.97 Å (5 O), In at 2.15 Å (6 O), Zn at 2.21 Å (5 O); H at 0.997 Å", "from_the_defect_Å": 1.0, "in_the_perfect_film": "Ga at 1.91 Å (5 O), Zn at 2.03 Å (5 O), Zn at 2.06 Å (4 O), In at 2.11 Å (6 O)", "moved_from_there_Å": 0.26, "initial-state_shift_in_r²SCAN_eV": 0.7, "of_which_the_change_from_the_perfect_film_eV": 1.18, "shift_with_the_hole_eV": {"r²SCAN": 1.17, "LAK": 1.27, "HSE06": 1.17}}, {"line": "Zn 2p of atom 61", "is": "the most changed metal within 4 Å", "neighbours": "O at 1.92, 2.00, 2.05 and 2.07 Å; nearest metal Ga at 2.95 Å", "from_the_defect_Å": 2.9, "in_the_perfect_film": "O at 1.94, 1.98, 2.00 and 2.06 Å; nearest metal Ga at 2.80 Å", "moved_from_there_Å": 1.6, "initial-state_shift_in_r²SCAN_eV": 0.58, "of_which_the_change_from_the_perfect_film_eV": 0.31, "shift_with_the_hole_eV": {"r²SCAN": 0.59, "LAK": 0.6, "HSE06": 0.58}}], "other_atoms_within_4_Å": {"columns": "the atom (and its neighbours), its distance from the defect in Å, its initial-state shift in r²SCAN, and the change in that from the perfect film, in eV", "rows": ["O 136 (Ga3, was Ga3Zn) 1.74 -0.09 -0.43", "O 157 (Ga2Zn, was InGa2Zn) 2.42 -0.30 -0.23", "Zn 70 (5 O) 2.54 -0.29 0.25", "Ga 31 (5 O) 2.55 0.25 0.28", "In 1 (6 O) 2.63 0.33 0.25", "Ga 33 (5 O) 2.83 -0.32 -0.19", "O 147 (In2GaZn) 2.83 -0.40 -0.02", "O 86 (Ga3Zn) 2.84 0.33 0.01", "Ga 35 (6 O) 2.85 0.37 0.03", "O 89 (Ga3, was Ga2) 3.00 -0.18 0.28", "O 150 (Ga3Zn) 3.06 -0.37 0.26", "Ga 57 (5 O) 3.25 0.19 0.15", "O 102 (Ga3Zn) 3.29 -0.06 -0.45", "O 91 (In2Ga2) 3.32 0.22 0.14", "O 76 (InGa2) 3.33 -0.27 -0.09", "Ga 25 (5 O) 3.36 0.07 0.11", "O 119 (InGa3, was Ga3) 3.43 0.60 0.43", "Ga 23 (4 O) 3.76 -0.05 0.00", "O 126 (Ga2Zn) 3.80 -0.22 0.12", "O 118 (Ga2Zn, was Ga3) 3.90 0.89 0.55", "O 113 (Ga3) 3.96 -0.03 -0.04"]}, "initial-state_shifts_in_r²SCAN_of_the_cell's_101_O_other_than_a_hydroxyl's": {"mean_change_from_the_perfect_film_of_the_13_within_4_Å_eV": 0.04, "greatest_eV": {"here": 1.3, "at_the_same_sites_in_the_perfect_film": 1.22}, "number_over_+0.8_eV": {"here": 3, "at_the_same_sites_in_the_perfect_film": 3}}, "rough_addition_to_the_shifts_beside_the_defect_if_it_were_alone,_with_no_background_or_free_carriers,_as_a_point_charge_in_the_film's_calculated_static_permittivity_eV": 0.22, "mean_seconds_for_one_hole_on_16_vCPUs,_with_the_last_two_starting_from_r²SCAN's_orbitals": {"the start in PBEsol": 279, "r²SCAN": 462, "LAK": 448, "HSE06": 2938}, "run_times": ["r²SCAN ground state, with core levels and field gradients, in VASP, 2 runs (174 to 175 atoms): 808 to 881 s each on 16 vCPUs (AMD EPYC).", "single points with a core hole in r²SCAN, then LAK, then HSE06, in VASP, 2 runs (175 atoms): 4,023 to 4,233 s each on 16 vCPUs (AMD EPYC).", "LAK ground state, with core levels and field gradients, in VASP (175 atoms): 1,000 s on 16 vCPUs (Intel Xeon).", "HSE06 ground state, with core levels and field gradients, in VASP (175 atoms): 3,173 s on 16 vCPUs (Intel Xeon)."]}